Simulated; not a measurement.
{"film": "amorphous In–Ga–Zn oxide (In:Ga:Zn = 1:3:2)", "defect": "one added H", "method": "Plane-wave PAW DFT in VASP 6.6.1, with the potentials In_d, Ga_d_GW, Zn, O and H, at 450 eV, in a periodic amorphous cell of about 72 metal atoms, made self-consistent at the one k-point (¼, ¼, ¼). Each run begins with a rough one in PBEsol, which in a charged cell gives a BRMIX warning, as it starts from neutral atoms. Every run is a single point at a structure that r²SCAN relaxed in our DFT code, in a cell that a learned potential had quenched. A defect's structure is a minimum from a search about one site. It needn't be the lowest there, nor its charge the stable one. The cell has one defect for about 100 O, and a uniform background cancels any charge. Its O are matched to the perfect film's by the least movement, which also names any vacant site, and a distance from the defect is from the nearest of that site and its H. r²SCAN and LAK are meta-GGAs, and HSE06 is a screened hybrid. A quadrupole coupling, as NMR sees it, is C_Q = eQV_zz/h, where V_zz is the largest principal value in size of the electric field gradient at the nucleus, with the atoms at rest and no spin. η is that tensor's asymmetry, from 0 to 1, and near 1 the sign of C_Q means little. Q is 2.85783 for ²H, −25.58 for ¹⁷O, 772 for ¹¹⁵In, 107 for ⁷¹Ga and 122 for ⁶⁷Zn, in mb (Pyykkö, Mol. Phys. 116, 1328, 2018), the last good to 8%. The cores are frozen, so their polarisation is left out. The atoms described are any H, any hydroxyl's O, the nearest metal to any H on metal and, where electrons are trapped, the nearby metal or pair of metals whose spheres gain most s electrons in r²SCAN. Beside an H, those must also match the metals that hold the electrons in our DFT code. If that leaves no O or no metal, the most changed one is added, which is that within 4 Å whose 1s level the defect moves most, up or down. In, Ga and Zn count as bonded to O within 2.65, 2.35 and 2.5 Å, and to H within 2.45, 2.2 and 2.25, and H to O within 1.3.", "film's_making": "The film is modelled by 8 cubic, periodic and stoichiometric cells of 168 atoms, with no surface and no hydrogen of their own. A learned potential cooled each from a melt, at 10 K/ps from 1,900 to 700 K, at no pressure. r²SCAN relaxed the cells to zero pressure, though a cube keeps a shear stress of about 1 GPa, and aged them: it put a vacancy (neutral, and +2) or a proton at each O, or a hydride beside each metal atom, relaxed, undid that and relaxed again, and kept any form that was over 0.04 eV lower with no O–O or metal–metal bond. A wider search can still find lower ones. A sputtered or ALD film isn't made so, and its structure may differ.", "known_errors": "Against PySCF's r²SCAN with all electrons in 11 small molecules, the gradients at In, Ga and Zn were on average 10 to 12% too small with the usual potentials, and 2 to 4% with semicore ones, which free the next s and p shells. With either they were about 4% too small at O, and 3% too large at H. In four cells of amorphous InGaZnO₄, semicore potentials raised In's by 10%, Ga's by 9% and Zn's by 4%. No value here is corrected for that. In five defects' cells with the usual potentials, a cutoff of 600 eV or four k-points moved an element's in r²SCAN by under 1% on average. No larger cell was tried, and no second code has repeated a film.", "lab_check": "Against seven measured couplings of Zn, Ga and O in crystalline oxides and hydroxides, r²SCAN's median miss was 20%, which misses our bar of 15%, LAK's 20% and HSE06's 18%. r²SCAN's were 20 to 26% too small at three Ga, 43% at the one Zn, and up to 17% too large at three O. With semicore potentials, which we tried afterwards, its median miss was 18%. We found none at In or H, or in a film.", "series": "Quadrupole couplings: added H atoms in amorphous In–Ga–Zn oxide (In:Ga:Zn = 1:3:2)", "cell": {"name": "cell 1, site 116", "atoms_with_no_defect": "In12 Ga36 Zn24 O96", "side_Å": 12.82, "film's_density_g/cm³": 5.48}, "charge": "−1", "hydrogen_is": "H on metal", "atoms_within_4_Å_of_the_defect_or_described_below,_by_their_numbers_in_this_cell,_xyz_in_Å": "H 168: 0.00 0.00 0.00; Zn 59: 0.38 0.04 -1.65; Zn 62: 0.10 -0.67 1.95; Ga 38: -2.46 0.29 0.35; O 73: -1.97 -0.59 1.88; O 151: -2.51 -0.88 -1.04; O 137: 2.24 0.70 -1.72; O 106: 0.89 -1.79 -2.12; O 94: -0.79 1.71 2.30; O 83: 0.93 -2.43 1.45; O 117: -2.34 1.99 -0.59; In 1: 0.91 -2.99 -0.51; O 138: 1.96 -0.24 2.58; O 141: -0.61 1.05 -3.03; Zn 71: -1.31 2.96 0.89; O 91: 0.19 3.57 -0.06; Ga 21: 3.55 0.10 -0.64; Ga 26: -2.45 -2.69 -0.84; O 116: 3.40 1.42 0.67; Zn 49: 2.91 -1.72 1.74; Ga 15: 2.79 1.32 2.43", "about_this_form": ["This form came from a search for H on metal, which usually isn't the lowest at this charge: in r²SCAN a hydroxyl beside a metal–metal bond is often lower."], "nuclei": [{"nucleus": "²H of atom 168", "is": "an H on metal", "neighbours_(and_how_many_O_each_metal_has)": "Zn at 1.69 Å (3 O), Zn at 2.06 Å (4 O); nearest O at 2.79 and 2.85 Å", "C_Q_MHz": {"r²SCAN": 0.048, "LAK": 0.05, "HSE06": 0.051}, "η": {"r²SCAN": 0.15, "LAK": 0.16, "HSE06": 0.15}}, {"nucleus": "¹⁷O of atom 151", "is": "the most changed O within 4 Å", "neighbours_(and_how_many_O_each_metal_has)": "Ga at 1.81 Å (4 O), Ga at 1.82 Å (4 O), Zn at 2.30 Å (5 O)", "from_the_defect_Å": 2.85, "in_the_perfect_film": "Ga at 1.87 Å (4 O), Ga at 1.92 Å (5 O), Zn at 2.20 Å (4 O)", "moved_from_there_Å": 1.24, "in_the_perfect_film_in_r²SCAN": {"C_Q_MHz": 5.68, "η": 0.66}, "C_Q_MHz": {"r²SCAN": 4.4, "LAK": 4.11, "HSE06": 4.58}, "η": {"r²SCAN": 0.86, "LAK": 0.87, "HSE06": 0.88}}, {"nucleus": "⁶⁷Zn of atom 59", "is": "the nearest metal to an H on metal", "neighbours": "O at 1.96, 1.97 and 1.98 Å; H at 1.69 Å; nearest metal Ga at 3.27 Å", "from_the_defect_Å": 1.69, "in_the_perfect_film": "O at 1.92, 1.92, 2.01 and 2.20 Å; nearest metal Ga at 3.13 Å", "moved_from_there_Å": 0.33, "in_the_perfect_film_in_r²SCAN": {"C_Q_MHz": 27.6, "η": 0.85}, "C_Q_MHz": {"r²SCAN": 6.1, "LAK": 6.3, "HSE06": 6.6}, "η": {"r²SCAN": 0.73, "LAK": 0.72, "HSE06": 0.64}}], "other_atoms_within_4_Å": {"columns": "the atom (and its neighbours), its distance from the defect in Å, C_Q in MHz in the perfect film in r²SCAN, the same here in r²SCAN, LAK and HSE06, and η here in r²SCAN", "rows": ["Zn 62 (4 O and 1 H, was 4 O) 2.06 31.8 17.8 18.2 18.1 0.81", "Ga 38 (4 O, was 5 O) 2.50 15.2 33.4 33.8 34.4 0.32", "O 73 (Ga2Zn) 2.79 -3.45 -3.82 -3.66 -3.96 0.87", "O 137 (InGaZn) 2.91 4.86 5.56 5.19 5.77 0.04", "O 106 (InZn2) 2.91 5.28 5.47 5.00 5.74 0.49", "O 94 (Ga2Zn) 2.97 -6.31 4.42 4.16 4.58 0.31", "O 83 (In2Zn2) 2.98 2.75 -2.45 -2.29 -2.63 0.88", "O 117 (InGa2Zn) 3.13 2.51 -2.86 -2.76 -2.96 0.69", "In 1 (4 O) 3.16 -278 -301 -297 -322 0.25", "O 138 (GaZn2) 3.25 3.49 3.39 -3.18 3.51 0.98", "O 141 (InGaZn) 3.26 5.43 5.74 5.28 6.02 0.16", "Zn 71 (4 O) 3.36 -27.7 24.5 24.9 25.0 0.69", "O 91 (InGaZn) 3.57 5.34 5.05 4.68 5.26 0.35", "Ga 21 (4 O) 3.60 -21.7 -22.7 -22.8 -23.9 0.55", "Ga 26 (4 O) 3.73 16.5 20.0 19.9 20.8 0.86", "O 116 (InGa3) 3.75 2.35 2.94 2.76 3.10 0.88", "Zn 49 (5 O) 3.80 -20.1 -21.2 -21.6 -21.9 0.44", "Ga 15 (4 O) 3.93 -17.8 -21.2 -21.3 -22.3 0.37"]}, "run_times": ["r²SCAN ground state, with core levels and field gradients, in VASP, 2 runs (168 to 169 atoms): 575 to 764 s each on 16 vCPUs (AMD EPYC, Intel Xeon).", "LAK ground state, with core levels and field gradients, in VASP (169 atoms): 540 s on 16 vCPUs (Intel Xeon).", "HSE06 ground state, with core levels and field gradients, in VASP (169 atoms): 2,565 s on 16 vCPUs (AMD EPYC)."]}